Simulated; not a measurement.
{"formula": "MnP4O12", "space_group": "P2_1", "property": "electric field gradients and quadrupole couplings", "method": {"name": "r²SCAN+U (U = 1.7 eV on Mn)", "program": "dft", "known_error": "In our tests on 74 crystals, none a known magnet or with a U, 83 quadrupole couplings lay typically 10% from the measured ones, but small ones can be far off, and in four salts with nearly degenerate d orbitals Fe's Mössbauer splittings were mostly 1.6 to 3 times too large."}, "notes": ["The gradients are for atoms at rest. Vzz is the tensor's principal value of largest size. A coupling is the size of eQVzz/h, for the isotope's tabulated quadrupole moment Q (Stone, IAEA, INDC(NDS)-0833, 2021). A site's number counts its element's sites in the structure's order.", "The gradients are those of the magnetic state, whose order, uneven filling of the orbitals or slight distortion can give a site a gradient or an asymmetry that the structure's symmetry forbids. Where it makes a site's atoms differ, the largest is given. An NQR line leaves out the hyperfine field of that order, which would split it.", "The remaining notes are on the crystal's structure and ground state.", "In our tests on oxides, the gap in r²SCAN with a U missed measured ones by 0.5 eV on average, and was about as often too wide as too narrow.", "r²SCAN+U can choose the wrong magnetic order, or give one to a crystal that really has none."], "caution": "Some of these results are doubtful; see the notes after them.", "structure": {"cell": {"a": 5.018, "b": 13.242, "c": 7.259, "beta": 101.63}, "sites": [["Mn", "2a", 0.009, -0.0001, 0.0139], ["P", "2a", 0.2758, 0.5943, 0.3624], ["P", "2a", 0.3854, 0.9449, 0.4103], ["P", "2a", 0.4686, 0.3633, 0.9303], ["P", "2a", 0.4816, 0.136, 0.949], ["O", "2a", 0.1228, 0.5086, 0.2431], ["O", "2a", 0.1336, 0.9829, 0.273], ["O", "2a", 0.1365, 0.688, 0.3862], ["O", "2a", 0.1968, 0.3781, 0.9835], ["O", "2a", 0.2139, 0.1212, 1.0091], ["O", "2a", 0.2827, 0.5785, 0.9344], ["O", "2a", 0.3037, 0.9272, 0.9624], ["O", "2a", 0.3531, 0.8945, 0.5813], ["O", "2a", 0.4192, 0.5429, 0.5536], ["O", "2a", 0.4423, 0.7511, 0.0211], ["O", "2a", 0.4464, 0.3756, 0.7135], ["O", "2a", 0.4586, 0.1149, 0.7354]], "relaxed_in": "r²SCAN+U (U = 1.7 eV on Mn)", "starting_structure": "a calculated one from the Alexandria database"}, "values": {"sites": {"Mn": {"Vzz_1e21_V_per_m2": -4.53, "asymmetry": 0.3, "Vzz_axis": "towards a neighbouring O", "isotope": "55Mn", "quadrupole_coupling_size_MHz": 36.1, "highest_NQR_line_MHz": 10.7}, "P1": {"Vzz_1e21_V_per_m2": -8.36, "asymmetry": 0.59}, "P2": {"Vzz_1e21_V_per_m2": -8.89, "asymmetry": 0.35}, "P3": {"Vzz_1e21_V_per_m2": -4.9, "asymmetry": 0.63}, "P4": {"Vzz_1e21_V_per_m2": 4.52, "asymmetry": 0.95}, "O1": {"Vzz_1e21_V_per_m2": 10.9, "asymmetry": 0.64, "isotope": "17O", "quadrupole_coupling_size_MHz": 6.73, "highest_NQR_line_MHz": 1.89}, "O2": {"Vzz_1e21_V_per_m2": 11.5, "asymmetry": 0.45, "isotope": "17O", "quadrupole_coupling_size_MHz": 7.14, "highest_NQR_line_MHz": 2.07}, "O3": {"Vzz_1e21_V_per_m2": 6.85, "asymmetry": 0.24, "isotope": "17O", "quadrupole_coupling_size_MHz": 4.24, "highest_NQR_line_MHz": 1.26}, "O4": {"Vzz_1e21_V_per_m2": 10.6, "asymmetry": 0.61, "isotope": "17O", "quadrupole_coupling_size_MHz": 6.54, "highest_NQR_line_MHz": 1.85}, "O5": {"Vzz_1e21_V_per_m2": 10.6, "asymmetry": 0.5, "isotope": "17O", "quadrupole_coupling_size_MHz": 6.57, "highest_NQR_line_MHz": 1.89}, "O6": {"Vzz_1e21_V_per_m2": 11.1, "asymmetry": 0.36, "isotope": "17O", "quadrupole_coupling_size_MHz": 6.84, "highest_NQR_line_MHz": 2.0}, "O7": {"Vzz_1e21_V_per_m2": 11.3, "asymmetry": 0.3, "isotope": "17O", "quadrupole_coupling_size_MHz": 7.01, "highest_NQR_line_MHz": 2.07}, "O8": {"Vzz_1e21_V_per_m2": 6.93, "asymmetry": 0.27, "isotope": "17O", "quadrupole_coupling_size_MHz": 4.29, "highest_NQR_line_MHz": 1.27}, "O9": {"Vzz_1e21_V_per_m2": 13.6, "asymmetry": 0.34, "isotope": "17O", "quadrupole_coupling_size_MHz": 8.42, "highest_NQR_line_MHz": 2.47}, "O10": {"Vzz_1e21_V_per_m2": 14.9, "asymmetry": 0.22, "isotope": "17O", "quadrupole_coupling_size_MHz": 9.22, "highest_NQR_line_MHz": 2.74}, "O11": {"Vzz_1e21_V_per_m2": 13.7, "asymmetry": 0.33, "isotope": "17O", "quadrupole_coupling_size_MHz": 8.48, "highest_NQR_line_MHz": 2.49}, "O12": {"Vzz_1e21_V_per_m2": 12.7, "asymmetry": 0.58, "isotope": "17O", "quadrupole_coupling_size_MHz": 7.88, "highest_NQR_line_MHz": 2.24}}}, "ground_state": {"method": "r²SCAN+U", "program": "dft", "energy_above_hull_meV_per_atom": 41, "magnetic_order": "ferromagnetic", "kind_of_order_is_decided_in_this_method": false}, "notes_on_the_results": {"notes": ["By Löwdin's projections, Mn's d orbitals hold 4.87 electrons, and dxy + dx²−y² − (dxz + dyz)/2 − dz² is −0.09, with z along the axis of Vzz. These counts move charge from anions to cations, so they compare only between sites with like neighbours, and to about 0.03 electron. A positive imbalance makes Vzz more positive, but uneven p orbitals, which aren't counted, often outweigh it.", "Where the asymmetry is near 1, Vzz's sign and axis say little.", "The remaining notes are on the crystal's structure and ground state.", "Another structure of this formula, one from the Materials Project in space group Pbcn, lies 9 meV per atom below the crystal.", "The magnetic order is undecided, since the lowest states are too close to rank with confidence."]}, "run_times": {"this_property": ["r²SCAN+U single point with electric field gradients (34 atoms, 80 k-points, spin-polarised): 73 s on 16 vCPUs (AMD EPYC).", "r²SCAN+U single point (34 atoms, 80 k-points, spin-polarised): 1.8 min on 16 vCPUs (AMD EPYC).", "Together these used 49 vCPU-minutes."]}}